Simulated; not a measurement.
{"formula": "NaBiF6", "space_group": "R-3", "property": "Bader charges", "method": {"name": "r²SCAN, with Bader's analysis of the density", "program": "our DFT code", "known_error": "In our tests on over 100 crystals, our DFT code's and VASP's mean charges of an element differed by 0.01 e in the median, and by about 0.3 e at most, in perchlorates, where our DFT code's match a calculation with all the electrons."}, "notes": ["A Bader charge is not an oxidation state: in a salt it's usually smaller, and in an alloy it also counts how the atoms share the space.", "Our own script averages the atoms' charges, and gives any maximum of the density on a bond between two like atoms of a non-metal or metalloid to those atoms.", "The values leave out spin–orbit coupling.", "The remaining notes are on the crystal's structure and ground state.", "The gap of a halide in r²SCAN is typically 25 to 35% too narrow, by our tests."], "values": {"mean_charges_e": {"Na": 0.92, "Bi": 3.04, "F": -0.66}, "mean_basin_volumes_Å3": {"Na": 8.2, "Bi": 11.6, "F": 17.3}}, "structure": {"cell": {"a": 5.311, "c": 15.367}, "sites": [["Na", "3a", 0, 0, 0], ["Bi", "3b", 0, 0, 0.5], ["F", "18f", 0.0118, 0.3121, 0.5761]], "relaxed_in": "r²SCAN", "starting_structure": "a calculated one from the Materials Project"}, "ground_state": {"method": "r²SCAN", "program": "our DFT code", "energy_above_hull_meV_per_atom": 0, "magnetic_order": "none"}, "run_times": {"this_property": ["Our DFT code, r²SCAN single point with Bader charges (8 atoms, 7×7×7 k-mesh): 8 s on 4 vCPUs (AMD EPYC)."]}}